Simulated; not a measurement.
{"formula": "AgPdF5", "space_group": "Immm", "property": "surface energy and work function", "of": {"face": "(0 1 1)", "termination": "half a plane of Ag, with F at 1.03 Å beneath it as cut"}, "method": {"name": "r²SCAN on a slab", "program": "dft"}, "notes": ["The cut leaves half of one plane on each side, and a face that ends in a whole plane can have very different values.", "The cut breaks 14.5 Ag–F (2.11 to 2.39 Å) bonds per nm², for the two new faces together.", "The slab is bare and stoichiometric. A learned potential (PET-OMat) chose its cut and starting positions, from which r²SCAN relaxed it, with its middle held.", "The remaining notes are on the crystal's structure and ground state.", "Without a U, r²SCAN can turn an insulating oxide or halide with moments into a metal.", "r²SCAN can give a metal moments that are too large, or that the real one lacks, and can choose the wrong order."], "caution": "Some of these results are doubtful; see the notes after them.", "structure": {"cell": {"a": 3.987, "b": 6.517, "c": 8.118}, "sites": [["Ag", "2a", 0, 0, 0], ["Pd", "2c", 0.5, 0.5, 0], ["F", "2d", 0.5, 0, 0.5], ["F", "4h", 0, 0.2971, 0.5], ["F", "4i", 0, 0, 0.2595]], "relaxed_in": "r²SCAN", "starting_structure": "a calculated one from the Alexandria database", "slab": {"atoms": 42, "thickness_A": 15.2, "surface_cell": {"a": 5.57, "b": 7.93, "gamma": 69.9}}}, "values": {"surface_energy_J_per_m2": null, "work_function_eV": null}, "ground_state": {"method": "r²SCAN", "program": "dft", "energy_above_hull_meV_per_atom": 22, "magnetic_order": "ferromagnetic", "kind_of_order_is_decided_in_this_method": false}, "notes_on_the_results": {"notes": ["More than 3.5 Å below the face, neighbouring atoms move 0.7 Å against each other as the slab relaxes, so it may no longer be a piece of this crystal. So its figures are unreliable, and none is given as a value.", "The remaining notes are on the crystal's structure and ground state.", "The magnetic order is undecided, since the lowest states are too close to rank with confidence."], "on_the_method": {"known_error": "None applies, since it gives no value."}}, "run_times": {"this_property": ["The learned potential PET-OMat, first guess at the structure, which DFT may not use (7 atoms): 9 s on 4 vCPUs (AMD EPYC).", "The learned potential PET-OMat, screening and relaxations of candidate slabs, 3 runs (at most 96 atoms): from 43 s (1 face) to 8.3 min (13 faces) on 16 vCPUs, summing to 12 min.", "r²SCAN relaxation in a fixed cell, 4 runs (spin-polarised, cell with vacuum): from 1.8 min (28 atoms, 49 k-points, 6 steps) to 4.8 min (56 atoms, 28 k-points, 8 steps) on 16 vCPUs, summing to 11 min.", "r²SCAN single point, 8 runs (spin-polarised): from 32 s (7 atoms, 2,000 k-points) to 5.3 min (42 atoms, 70 k-points, cell with vacuum) on 16 vCPUs (AMD EPYC), summing to 16 min.", "Together these used 10 vCPU-hours.", "These runs were for 4 cuts of its faces together."]}}